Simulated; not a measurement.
{"formula": "Lu2CBr2", "space_group": "R-3m", "property": "Bader charges", "method": {"name": "r²SCAN+rVV10, with Bader's analysis of the density", "program": "our DFT code", "known_error": "In our tests on over 100 crystals, our DFT code's and VASP's mean charges of an element differed by 0.01 e in the median, and by about 0.3 e at most, in perchlorates, where our DFT code's match a calculation with all the electrons."}, "notes": ["A Bader charge is not an oxidation state: in a salt it's usually smaller, and in an alloy it also counts how the atoms share the space.", "Our own script averages the atoms' charges, and gives any maximum of the density on a bond between two like atoms of a non-metal or metalloid to those atoms.", "The remaining notes are on the crystal's structure and ground state.", "The gap in r²SCAN+rVV10 is typically 20 to 30% too narrow, by our tests."], "structure": {"cell": {"a": 3.638, "c": 28.703}, "sites": [["Lu", "6c", 0, 0, 0.3778], ["C", "3a", 0, 0, 0], ["Br", "6c", 0, 0, 0.2229]], "relaxed_in": "r²SCAN+rVV10", "starting_structure": "a calculated one, made by putting other elements into a structure from the Materials Project or the Crystallography Open Database and relaxing it with the learned potential PET-OMat"}, "values": {"mean_charges_e": {"Lu": 1.85, "C": -2.29, "Br": -0.71}, "mean_basin_volumes_Å3": {"Lu": 13.5, "C": 19.1, "Br": 31.8}}, "ground_state": {"method": "r²SCAN+rVV10", "program": "our DFT code", "energy_above_hull_meV_per_atom": 0, "magnetic_order": "none"}, "run_times": {"this_property": ["Our DFT code, r²SCAN+rVV10 single point with Bader charges (5 atoms, 432 k-points): 16 s on 4 vCPUs (Intel Xeon)."]}}